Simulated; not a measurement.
{"material": "amorphous SiO₂/largely crystalline HfO₂ with an oxide layer of 75% Ta and 25% Ce", "family": "dipole layers between amorphous silica and largely crystalline hafnia", "design": {"dopant": "Ce", "codopant": "Ta", "share": 75}, "added_cations_1e14_per_cm2": {"Ce": 1.81, "Ta": 5.44}, "method": "Learned potentials made this structure. NEP89 quenched the two films, and PET-MAD relaxed them, and then, with every mass set to 25 u, melted the middle of the stack at 5000 K, held it at 3200 K for 4.5 ps, cooled it to 1400 K in 9 ps and then to 100 K, and relaxed it. r²SCAN at 500 eV (PAW, Γ point, dipole correction) then relaxed it for up to 12 steps, towards 0.12 eV/Å. Atoms tagged 0 stayed where the potentials put them, and those tagged 2 moved as one body. The undoped stacks' and crystalline oxides' values were calculated beforehand in the DFT code, with the same PAW files. A threshold shift is the vacuum step of a blank, which is the same stack with a layer of HfO₂, less this stack's.", "check_against_measurements": "This method missed its check: for six elements, differences between mean shifts were 0.32 V off, where 0.25 was allowed and predicting no change gives 0.44. That supports a large change's direction, and not its size. The other quantities are unchecked. No measured shift was compared for Ce.", "limits": "There is no silicon channel, gate metal or fixed charge, and the layer was put at the interface by hand. The potentials have no explicit long-range electrostatics. PET-MAD's energies favour large dipoles more than r²SCAN's do, so it probably exaggerates differences between layers. The slab's free faces can set its gap. The melt's height is fixed by an assumed volume for each oxide, which the added thickness mostly repeats.", "note": "This is one small glass. Its step scatters from glass to glass by 0.6 to 1.2 V, depending on the layer, so only the mean of many is a prediction. A state's shares are as the DFT code divides it among the atoms, and another division would give other shares.", "zero_of_the_shifts": "The blank only adds HfO₂ to HfO₂, which should shift nothing, yet its vacuum step lies 0.26 ± 0.05 V from that of the stack with no layer, for an unknown cause. So the zero of these shifts is unsure by about that much, and those from the blank were mostly more negative than the measured ones.", "threshold_shift_of_all_cells_V": {"mean": -0.377, "standard_error": 0.063, "cells": 125, "mean_from_the_stack_with_no_layer": -0.113}, "r2SCAN": {"vacuum_step_hafnia_less_silica_eV": 0.01, "slab_gap_eV": 1.499, "highest_filled_state_shares": {"O": 0.94, "Si": 0.0, "Hf": 0.05, "Ta": 0.01, "Ce": 0.0}, "lowest_empty_state_shares": {"O": 0.02, "Si": 0.0, "Hf": 0.0, "Ta": 0.0, "Ce": 0.97}, "threshold_shift_V": -0.744, "largest_force_left_eV_per_angstrom": 0.075, "dopants": {"Ce": {"effective_coordination_number": 4.5, "oxygen_bond_angstrom": 2.192, "share_of_its_oxygens_on_Si": 0.67, "share_of_its_oxygens_on_Hf": 0.0}, "Ta": {"effective_coordination_number": 5.05, "oxygen_bond_angstrom": 1.937, "share_of_its_oxygens_on_Si": 0.19, "share_of_its_oxygens_on_Hf": 0.73}}, "Si_O_Si_bridges": 40, "oxygens_on_one_Si": 15, "O_O_bonds": 0}, "structure_from_the_learned_potentials": {"cell_angstrom": [10.5, 10.5, 30.0], "elements": "O O Si O O O O O O O Si O O O Si Si O O Si Si O O Si Si O O Si O Si Si O Si Si Si Si Si O Si Si O Si O Si O O O O O Si O O O O O O Si O O O O O O O Si O O Si O O O O O O Hf Hf Hf O O O Hf O O O O O Hf O O O Hf Hf Hf O O O Hf O O O O O Hf O O O O O O O Hf O O O O Hf O Hf O O Hf Hf O O O Hf O O O O O Hf O Hf Hf Hf Hf O Hf O O O Hf O Hf Ta O Ta Ta Ce O O O O O O O Ta O O O O O Ce O O Ta O O Ta O O", "tags": "101000101101001011110110100000111000111111111010111100001000001000010111221122212111221111121222212112122121221211111212211122222221111211122221111111111111111111111111111", "positions_angstrom": [[6.645, 1.68, 12.313], [10.096, 2.97, 6.186], [1.136, 9.444, 11.324], [10.276, 7.886, 8.31], [8.275, 9.634, 7.666], [0.673, 5.413, 7.428], [8.686, 5.611, 10.06], [6.567, 9.819, 5.521], [1.27, 6.195, 9.782], [0.736, 0.182, 12.307], [7.968, 6.648, 6.535], [9.885, 0.636, 14.62], [10.433, 0.871, 7.731], [6.603, 4.826, 8.528], [8.868, 8.652, 11.612], [10.237, 1.318, 6.176], [3.699, 1.506, 11.179], [9.415, 3.298, 16.072], [9.821, 0.578, 13.014], [1.628, 5.006, 10.832], [8.426, 7.992, 5.68], [2.325, 8.573, 12.016], [3.955, 3.509, 15.17], [3.906, 7.888, 8.086], [4.733, 7.065, 12.007], [9.047, 0.356, 5.552], [1.273, 0.52, 8.562], [5.052, 3.951, 6.706], [8.095, 9.594, 6.054], [8.754, 8.41, 8.618], [4.935, 4.546, 14.389], [5.207, 7.99, 10.783], [3.206, 2.422, 9.96], [2.573, 0.771, 6.022], [4.541, 2.48, 7.157], [5.128, 10.182, 6.187], [10.415, 8.393, 11.265], [2.046, 7.214, 12.973], [7.888, 2.662, 12.197], [9.24, 8.27, 15.451], [7.287, 5.985, 9.418], [5.8, 9.423, 11.123], [4.005, 0.771, 16.258], [2.789, 3.975, 10.368], [2.053, 5.802, 12.157], [2.347, 10.496, 7.458], [3.915, 1.781, 14.908], [4.578, 6.407, 7.937], [9.36, 4.091, 10.127], [0.208, 4.185, 10.995], [8.276, 8.719, 10.091], [8.17, 3.171, 10.667], [7.896, 7.128, 8.104], [5.435, 1.147, 6.868], [3.135, 2.264, 6.361], [9.962, 4.317, 7.149], [5.683, 7.252, 16.383], [4.354, 2.448, 8.763], [2.32, 7.533, 7.847], [6.473, 6.124, 6.178], [8.878, 5.3, 6.425], [1.109, 0.936, 5.341], [4.092, 8.27, 9.624], [0.96, 6.769, 8.322], [9.624, 3.639, 8.596], [4.681, 8.892, 7.072], [5.628, 5.337, 7.329], [1.824, 1.884, 9.233], [3.78, 10.468, 5.263], [9.339, 2.03, 12.578], [5.539, 0.79, 16.784], [1.246, 9.939, 9.774], [5.714, 5.716, 22.727], [6.968, 2.214, 24.308], [9.018, 5.712, 20.536], [5.902, 2.084, 20.649], [8.437, 5.718, 22.913], [5.714, 2.214, 22.726], [5.676, 0.465, 24.683], [6.425, 2.483, 17.216], [5.675, 7.471, 24.682], [10.11, 1.847, 18.802], [7.333, 5.406, 19.541], [3.103, 7.13, 14.18], [0.422, 3.966, 24.675], [9.553, 7.466, 23.201], [4.514, 0.583, 21.08], [7.15, 4.556, 16.835], [4.799, 2.169, 18.999], [3.623, 3.898, 18.706], [0.113, 9.24, 20.502], [6.97, 9.213, 24.308], [6.958, 7.386, 21.02], [3.189, 2.217, 22.922], [5.717, 9.211, 22.725], [9.551, 3.966, 23.2], [0.422, 0.466, 24.675], [5.293, 9.234, 13.781], [8.438, 9.215, 22.914], [10.409, 5.557, 19.268], [3.122, 5.535, 19.833], [4.301, 7.469, 23.213], [2.326, 2.672, 19.885], [8.118, 7.464, 24.731], [2.863, 3.966, 24.735], [4.974, 3.925, 20.998], [5.675, 3.968, 24.683], [1.532, 0.248, 20.367], [8.116, 3.966, 24.727], [1.713, 9.215, 24.308], [7.552, 6.095, 14.743], [0.421, 7.466, 24.675], [9.166, 9.474, 19.023], [6.976, 0.19, 20.289], [5.39, 5.921, 20.489], [4.503, 3.416, 16.742], [0.504, 2.248, 20.564], [0.464, 5.71, 22.719], [1.084, 2.307, 16.301], [1.715, 5.714, 24.307], [6.97, 5.716, 24.308], [9.728, 7.526, 21.124], [0.942, 8.199, 19.008], [7.347, 2.454, 19.21], [9.552, 0.467, 23.202], [3.186, 9.219, 22.922], [2.862, 0.467, 24.737], [3.187, 5.718, 22.921], [0.461, 2.214, 22.72], [8.118, 0.465, 24.73], [4.302, 0.467, 23.214], [9.602, 0.613, 21.01], [10.045, 8.2, 17.333], [3.222, 0.736, 19.405], [5.837, 8.908, 20.59], [4.303, 3.969, 23.211], [0.553, 6.497, 16.817], [1.65, 6.279, 18.678], [3.096, 7.283, 17.541], [0.463, 9.211, 22.72], [8.434, 2.215, 22.914], [1.715, 2.216, 24.307], [2.861, 7.466, 24.736], [0.828, 4.358, 16.022], [9.276, 6.958, 14.19], [8.713, 10.013, 12.457], [8.012, 4.17, 15.025], [10.104, 1.258, 16.392], [5.02, 0.307, 12.622], [8.213, 0.99, 17.282], [2.01, 4.491, 17.674], [9.655, 3.812, 21.099], [3.795, 9.64, 16.064], [4.315, 9.555, 18.957], [4.364, 7.571, 21.13], [2.45, 4.095, 14.962], [4.439, 8.412, 17.382], [0.544, 7.365, 13.594], [8.341, 7.449, 12.549], [7.017, 2.596, 15.307], [8.358, 7.146, 17.75], [7.78, 3.979, 13.131], [5.177, 6.788, 14.045], [0.213, 10.103, 16.965], [2.98, 1.08, 17.474], [6.776, 6.205, 17.736], [9.89, 5.172, 14.625], [6.326, 6.95, 10.146], [8.502, 0.796, 19.17], [5.203, 5.158, 18.514], [5.772, 7.634, 18.826]]}, "structure_after_r2SCAN": {"cell_angstrom": [10.5, 10.5, 30.0], "elements": "O O Si O O O O O O O Si O O O Si Si O O Si Si O O Si Si O O Si O Si Si O Si Si Si Si Si O Si Si O Si O Si O O O O O Si O O O O O O Si O O O O O O O Si O O Si O O O O O O Hf Hf Hf O O O Hf O O O O O Hf O O O Hf Hf Hf O O O Hf O O O O O Hf O O O O O O O Hf O O O O Hf O Hf O O Hf Hf O O O Hf O O O O O Hf O Hf Hf Hf Hf O Hf O O O Hf O Hf Ta O Ta Ta Ce O O O O O O O Ta O O O O O Ce O O Ta O O Ta O O", "tags": "101000101101001011110110100000111000111111111010111100001000001000010111221122212111221111121222212112122121221211111212211122222221111211122221111111111111111111111111111", "positions_angstrom": [[6.645, 1.685, 12.309], [10.096, 2.97, 6.186], [1.085, 9.428, 11.328], [10.276, 7.886, 8.31], [8.275, 9.634, 7.666], [0.673, 5.413, 7.428], [8.715, 5.67, 10.003], [6.567, 9.819, 5.521], [1.276, 6.187, 9.779], [0.706, 0.115, 12.382], [7.968, 6.648, 6.535], [9.688, 0.847, 14.577], [10.433, 0.871, 7.731], [6.603, 4.826, 8.528], [8.82, 8.627, 11.598], [10.237, 1.318, 6.176], [3.671, 1.497, 11.169], [9.129, 3.442, 16.192], [9.765, 0.58, 12.986], [1.598, 5.004, 10.851], [8.426, 7.992, 5.68], [2.25, 8.522, 11.994], [3.698, 3.679, 15.333], [3.906, 7.888, 8.086], [4.658, 7.046, 12.037], [9.047, 0.356, 5.552], [1.273, 0.52, 8.562], [5.052, 3.951, 6.706], [8.095, 9.594, 6.054], [8.754, 8.41, 8.618], [4.694, 4.669, 14.519], [5.163, 7.952, 10.826], [3.193, 2.429, 9.958], [2.573, 0.771, 6.022], [4.541, 2.48, 7.157], [5.128, 10.182, 6.187], [10.358, 8.395, 11.197], [1.91, 7.22, 13.003], [7.889, 2.661, 12.172], [9.032, 8.352, 15.492], [7.273, 5.993, 9.426], [5.758, 9.385, 11.199], [3.787, 0.962, 16.422], [2.767, 3.972, 10.4], [1.948, 5.797, 12.202], [2.347, 10.496, 7.458], [3.672, 1.978, 15.093], [4.578, 6.407, 7.937], [9.332, 4.13, 10.117], [0.175, 4.189, 10.988], [8.229, 8.741, 10.073], [8.063, 3.329, 10.686], [7.896, 7.128, 8.104], [5.435, 1.147, 6.868], [3.135, 2.264, 6.361], [9.962, 4.317, 7.149], [5.433, 7.378, 16.552], [4.354, 2.448, 8.763], [2.32, 7.533, 7.847], [6.473, 6.124, 6.178], [8.878, 5.3, 6.425], [1.109, 0.936, 5.341], [4.1, 8.275, 9.621], [0.96, 6.769, 8.322], [9.624, 3.639, 8.596], [4.681, 8.892, 7.072], [5.628, 5.337, 7.329], [1.826, 1.898, 9.204], [3.78, 10.468, 5.263], [9.344, 1.945, 12.284], [5.298, 1.061, 17.001], [1.231, 9.967, 9.792], [5.353, 5.936, 22.914], [6.608, 2.434, 24.495], [8.821, 5.897, 20.724], [5.572, 2.287, 20.835], [8.076, 5.938, 23.1], [5.354, 2.435, 22.913], [5.316, 0.685, 24.87], [6.102, 2.792, 17.433], [5.314, 7.691, 24.87], [9.776, 2.127, 19.054], [7.111, 5.68, 19.761], [2.936, 7.208, 14.231], [0.061, 4.187, 24.862], [9.192, 7.686, 23.388], [4.179, 0.782, 21.249], [6.948, 4.82, 16.942], [4.483, 2.369, 19.18], [3.331, 4.114, 18.92], [-0.224, 9.45, 20.656], [6.61, 9.433, 24.495], [6.564, 7.648, 21.233], [2.828, 2.437, 23.11], [5.356, 9.431, 22.912], [9.19, 4.186, 23.387], [0.062, 0.686, 24.862], [5.225, 9.212, 13.842], [8.078, 9.435, 23.102], [10.196, 5.751, 19.458], [2.894, 5.812, 19.94], [3.94, 7.689, 23.4], [2.023, 2.868, 20.043], [7.757, 7.684, 24.918], [2.502, 4.186, 24.922], [4.623, 4.134, 21.18], [5.314, 4.189, 24.87], [1.21, 0.451, 20.52], [7.755, 4.186, 24.914], [1.353, 9.435, 24.495], [7.328, 6.174, 14.646], [0.06, 7.686, 24.862], [8.888, 9.726, 19.14], [6.657, 0.421, 20.444], [5.084, 6.162, 20.697], [4.21, 3.65, 16.919], [0.212, 2.437, 20.77], [0.104, 5.93, 22.906], [0.778, 2.439, 16.463], [1.354, 5.934, 24.494], [6.609, 5.936, 24.495], [9.396, 7.75, 21.299], [0.609, 8.4, 19.155], [7.019, 2.682, 19.382], [9.191, 0.687, 23.389], [2.826, 9.439, 23.109], [2.502, 0.687, 24.924], [2.826, 5.938, 23.108], [0.101, 2.434, 22.908], [7.757, 0.685, 24.917], [3.942, 0.687, 23.401], [9.266, 0.81, 21.19], [9.743, 8.376, 17.443], [2.911, 0.931, 19.551], [5.468, 9.156, 20.78], [3.942, 4.189, 23.398], [0.276, 6.688, 16.985], [1.39, 6.523, 18.79], [2.802, 7.531, 17.614], [0.103, 9.432, 22.907], [8.074, 2.435, 23.101], [1.355, 2.436, 24.494], [2.5, 7.686, 24.923], [0.578, 4.488, 16.211], [9.125, 7.045, 14.23], [8.685, 9.949, 12.511], [7.755, 4.28, 15.125], [9.783, 1.404, 16.392], [5.013, 0.314, 12.63], [7.989, 1.237, 17.417], [1.744, 4.694, 17.843], [9.35, 4.005, 21.296], [3.666, 9.84, 16.157], [4.025, 9.755, 19.089], [4.002, 7.8, 21.309], [2.187, 4.257, 15.141], [4.206, 8.595, 17.52], [0.393, 7.42, 13.583], [8.28, 7.41, 12.491], [6.67, 2.808, 15.483], [8.074, 7.382, 17.901], [7.857, 3.849, 13.266], [5.032, 6.916, 14.158], [-0.119, 10.279, 17.016], [2.712, 1.221, 17.609], [6.514, 6.378, 17.967], [9.698, 5.324, 14.799], [6.3, 6.936, 10.164], [8.209, 1.036, 19.326], [5.026, 5.239, 18.724], [5.445, 7.796, 19.001]]}, "run_times": ["melt and quench of 2 cells with the learned potential PET-MAD, 64 runs (171 atoms): 2,213 to 5,624 s each on 4 vCPUs (AMD EPYC, Intel Xeon).", "r²SCAN relaxation, 128 runs (171 atoms): 453 to 12,162 s each on 16 vCPUs (AMD EPYC, Intel Xeon).", "HSE06 single point, 4 runs (171 atoms): 829 to 1,451 s each on 16 vCPUs (Intel Xeon)."]}